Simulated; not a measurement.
{"formula": "Hf2CBi2", "space_group": "R-3m", "property": "plasma frequency and Fermi velocity", "method": {"name": "r²SCAN+rVV10", "program": "The DFT code and BoltzTraP2 26.3.1", "known_error": "In our tests on 28 metals, its plasma frequencies missed the measured ones by 13% in the median and were mostly too high, most of all in the magnets Fe and FeSn, at 1.7 and 2.6 times the measured."}, "notes": ["BoltzTraP2 interpolated the bands from 1330 irreducible k-points. The sums over the Fermi surface are at 300 K, without spin–orbit coupling. The plasma frequency is Drude's, unscreened. All electrons are taken to have one mean free path λ, which isn't calculated. Correlations that make electrons heavier are left out."], "caution": "The crystal's structure or ground state is in some doubt; see the notes after the results.", "structure": {"cell": {"a": 3.372, "c": 33.491}, "sites": [["Hf", "6c", 0, 0, 0.3695], ["C", "3a", 0, 0, 0], ["Bi", "6c", 0, 0, 0.2232]], "relaxed_in": "r²SCAN+rVV10", "starting_structure": "a calculated one from the Alexandria database"}, "values": {"plasma_frequency_eV": 5.75, "rms_fermi_velocity_1e5_m_per_s": 9.17, "resistivity_times_mean_free_path_1e-16_ohm_m2": 14.9, "lowest_plasma_frequency_eV": 1.61, "highest_plasma_frequency_eV": 6.95, "resistivity_times_mean_free_path_along_best_axis_1e-16_ohm_m2": 10.4, "resistivity_times_mean_free_path_along_worst_axis_1e-16_ohm_m2": 100}, "ground_state": {"method": "r²SCAN+rVV10", "program": "dft", "energy_above_hull_meV_per_atom": 0, "magnetic_order": "none"}, "notes_on_the_results": {"notes": ["The plasma frequency is 6.95 eV in the ab plane and 1.61 along c, with a root mean square of 5.75. On their own k-mesh, these sums have 0.33 states per eV and atom at the Fermi level.", "The resistivity times λ is 10.4 × 10⁻¹⁶ Ω m² in the ab plane and 100 along c, with a harmonic mean of 14.9.", "The remaining notes are on the crystal's structure and ground state.", "The crystal's relaxation moved far from the starting structure.", "The crystal's relaxation began in space group C2/m with 5 atoms in the primitive cell, and ended within 0.03 Å of the higher symmetry of space group R-3m."]}, "run_times": {"this_property": ["r²SCAN+rVV10 single point with band energies, 5 runs (5 atoms, 432 k-points): from 9 s (bands at 219 k-points) to 19 s (bands at 1,330 k-points) on 16 vCPUs (AMD EPYC), summing to 65 s.", "BoltzTraP2, band interpolation and Boltzmann transport, 3 runs (5 atoms, 5 bands): from 9 s (219 irreducible k-points) to 18 s (1,330 irreducible k-points) on 4 vCPUs (AMD EPYC), summing to 36 s.", "Together these used 20 vCPU-minutes."]}}